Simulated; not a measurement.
{"formula": "NbMn2", "space_group": "Fd-3m", "property": "magnetic ground state among collinear orders", "method": {"name": "r²SCAN", "program": "dft", "known_error": "On metals of V to Ni other than oxides and halides in our tests, it told rightly whether a magnet has a net moment or is an antiferromagnet in 82 of 96, made strong magnets' net moments 14% too large on average, and gave moments to 13 of 22 that have no magnetic order. Its competing phases and elements may have used any of our builds. Put on one zero, their energies agreed within 0.13 meV per atom in nine of ten, but about one magnetic run in fifty ended in another state."}, "notes": ["The moments are spins alone, and a site's is that within a sphere whose radius is about 0.4 of its atom's shortest bond.", "Plain r²SCAN's moments in the antiferromagnetic metals that we tested were about right where the measured ones are large, but 1 to 2 μB too high where those are about 2 μB or less. Plain r²SCAN also gives moments, small or large, to many metals that have no magnetic order."], "caution": "Some of these results are doubtful; see the notes after them.", "values": {"magnetic_order": "antiferromagnetic", "kind_of_order_is_decided_in_this_method": true, "net_moment_μB_per_formula_unit": 0.0, "site_moments_μB": {"Mn": [2.99, -2.99]}, "list_of_orders": [{"order": "the ground state's order (spins opposed in 2/3 of the Mn–Mn pairs at 2.50 Å and 1/3 at 4.33 Å)", "energy_meV_per_magnetic_atom": -98}, {"order": "spins opposed in 2/3 of the Mn–Mn pairs at 2.50 Å and 2/3 at 4.33 Å", "energy_meV_per_magnetic_atom": -87}, {"order": "spins opposed in 1/3 of the Mn–Mn pairs at 2.50 Å, 2/3 of the Mn–Nb pairs at 2.93 Å and 2/3 of the Mn–Mn pairs at 4.33 Å (0.3 μB on only half of the Nb)", "energy_meV_per_magnetic_atom": -75}, {"order": "Mn opposed to Nb (spins opposed in none of the Mn–Mn pairs at 2.50 Å, all of the Mn–Nb pairs at 2.93 Å and none of the Mn–Mn pairs at 4.33 Å) (0.9 μB on Nb and 2.2 μB on Mn)", "energy_meV_per_magnetic_atom": 0}]}, "structure": {"origin_choice": 2, "cell": {"a": 7.064}, "sites": [["Nb", "8a", 0.125, 0.125, 0.125], ["Mn", "16d", 0.5, 0.5, 0.5]], "relaxed_in": "r²SCAN", "starting_structure": "a calculated one from the Open Quantum Materials Database"}, "ground_state": {"method": "r²SCAN", "program": "dft", "energy_above_hull_meV_per_atom": 55}, "notes_on_the_results": {"notes": ["By their coarse meshes of k-points, the list's energies can be several meV off.", "The crystal lies 55 meV per atom above another structure of this formula, one from the Materials Project in space group P6_3/mmc.", "Spins are opposed in 2/3 of the Mn–Mn pairs at 2.50 Å.", "This is the lowest state found from 19 collinear starts. The list's distances and energies, per Mn, are from rougher runs with fewer k-points, on one structure close to the final one. With the two compared states relaxed and with the full k-points, this state lies 61 meV per Mn below the state whose large Mn spins are parallel. The list leaves out further states, from −50 up.", "In its magnetic order, a distortion shifts atoms by up to 0.05 Å, which is averaged out in the structure that is given."]}}